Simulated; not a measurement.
{"formula": "Mn6Ga29", "space_group": "P-1", "property": "magnetic moments under pressure", "method": {"name": "r²SCAN, from cells of slightly less and more volume with the shape and atoms relaxed, at 0 K", "program": "dft", "known_error": "In our tests of r²SCAN on three strongly magnetic metals, the net moment's fall with pressure was within 12% of the measured one in two of them, but three times too small in YFe₂, and in 29 crystals whose d ln m/d ln V was 1 or more, another meta-GGA found no magnetic order in half, and typically differed by a factor of two in the rest."}, "notes": ["The remaining notes are on the crystal's structure and ground state.", "r²SCAN can give a metal moments that are too large, or that the real one lacks, and can choose the wrong order."], "caution": "Some of these results are doubtful; see the notes after them.", "structure": {"cell": {"a": 6.241, "b": 9.999, "c": 18.687, "alpha": 90.68, "beta": 91.03, "gamma": 90.56}, "sites": [["Mn", "2i", 0.0018, 0.3361, 0.335], ["Mn", "2i", 0.0052, 0.6546, 0.0033], ["Mn", "2i", 0.0103, 0.3515, 0.6734], ["Mn", "2i", 0.4834, 0.1532, 0.8281], ["Mn", "2i", 0.497, 0.8452, 0.4948], ["Mn", "2i", 0.499, 0.1585, 0.1644], ["Ga", "2i", 0.0129, 0.0708, 0.3401], ["Ga", "2i", 0.0353, 0.4994, 0.5634], ["Ga", "2i", 0.0542, 0.5025, 0.8967], ["Ga", "2i", 0.064, 0.4883, 0.228], ["Ga", "2i", 0.0538, 0.8958, 0.0247], ["Ga", "2i", 0.1378, 0.1409, 0.7276], ["Ga", "2i", 0.1881, 0.0021, 0.5207], ["Ga", "2i", 0.1865, 0.9941, 0.8534], ["Ga", "2i", 0.192, 0.9943, 0.1791], ["Ga", "2i", 0.218, 0.7809, 0.4043], ["Ga", "2i", 0.2416, 0.2417, 0.079], ["Ga", "2i", 0.2461, 0.7504, 0.7522], ["Ga", "2i", 0.2532, 0.2565, 0.4234], ["Ga", "2i", 0.2485, 0.7582, 0.5825], ["Ga", "2i", 0.2469, 0.2451, 0.5898], ["Ga", "2i", 0.248, 0.2447, 0.2498], ["Ga", "2i", 0.2581, 0.2561, 0.9156], ["Ga", "2i", 0.2629, 0.7438, 0.2506], ["Ga", "2i", 0.2523, 0.7446, 0.9173], ["Ga", "2i", 0.2814, 0.7175, 0.0951], ["Ga", "2i", 0.3083, 0.4985, 0.3515], ["Ga", "2i", 0.317, 0.5182, 0.6754], ["Ga", "2i", 0.3178, 0.4921, 0.0225], ["Ga", "2i", 0.3211, 0.3618, 0.7821], ["Ga", "2i", 0.4258, 0.011, 0.396], ["Ga", "2i", 0.4419, 0.6057, 0.4792], ["Ga", "2i", 0.447, 0.9951, 0.0622], ["Ga", "2i", 0.464, 0.9859, 0.727], ["Ga", "2i", 0.4749, 0.4272, 0.1635]], "relaxed_in": "r²SCAN", "starting_structure": "a calculated one from the Materials Project"}, "values": {"log_moment_slope_with_log_volume": 4.49, "hydrostatic_bulk_modulus_GPa": 76.8}, "ground_state": {"method": "r²SCAN", "program": "dft", "energy_above_hull_meV_per_atom": 51, "magnetic_order": "antiferromagnetic"}, "notes_on_the_results": {"notes": ["Those differ slightly, which adds to the error of any difference between the runs, and can by itself fail a check.", "With 2% less and more volume (steps of 0.02 in ln V), and the shape and atoms relaxed, in the same magnetic order, the pressure changes by +1.63 and −1.45 GPa, which is a bulk modulus of 76.8 GPa. Each 1% of volume changes a by 0.31%, b by 0.38% and c by 0.31%, and the angles too.", "The integral of the spin density's size, which is 0.36 μB per atom, changes by −8.78% when squeezed and by +9.19% when stretched, so d ln m/d ln V is 4.49."]}, "run_times": {"this_property": ["r²SCAN relaxation in a fixed cell, 8 runs (70 atoms, 80 k-points, spin-polarised): from 1.9 h (3 steps) to 3.8 h (7 steps) on 32 vCPUs (AMD EPYC), summing to 25 h.", "r²SCAN relaxation in a fixed cell (70 atoms, 80 k-points, spin-polarised, 3 steps): 14 min on 32 vCPUs (AMD EPYC).", "Together these used 792 vCPU-hours."]}}